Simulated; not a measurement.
{"formula": "LiZr3Se6", "space_group": "P-3m1", "property": "optical response and colour of a metal", "method": {"name": "r²SCAN+rVV10", "program": "dft", "known_error": "In our tests on 21 metals, its reflectance near 633 nm missed the measured one by 4 percentage points in the median, but by 19 to 28 in copper, TiN and AuAl₂, and in an earlier test by 38 in VN."}, "notes": ["The spectrum is that of independent particles, without local fields or spin–orbit coupling. The free electrons' damping isn't calculated, but taken as 0.1 eV. The transitions between bands are smeared by 0.1 eV, and their lifetimes, which would smooth peaks and dips, are left out.", "A reflectance is a flat surface's at normal incidence, and the colour is that of its mirror reflection in daylight. They and ε are means over polarisations. The film is free-standing and has that mean ε, and the sunlight is AM1.5G. The sphere is far smaller than the wavelength, and a value for a range is a mean over photon energy.", "Local fields would change ε most for light polarised perpendicular to its layers.", "The lowest plasmon is taken as the first energy at which ε₁ rises through zero with an ε₂ under 2, or under 5 if that zero is sharp. The strongest peak of energy loss can lie far higher."], "caution": "The crystal's structure or ground state is in some doubt; see the notes after the results.", "values": {"unscreened_plasma_energy_of_free_electrons_eV": 2.51, "least_unscreened_plasma_energy_over_polarisations_eV": 0.42, "polarisation_of_plasmon_and_onset": "across c", "lowest_plasmon_eV": 0.89, "interband_onset_eV": 0.33, "width_of_clear_window_above_plasmon_eV": 0.53, "reflectance_percent": {"450 nm": 33, "550 nm": 43, "633 nm": 40, "650 nm": 39}, "permittivity_at_633_nm": {"ε1": 15, "ε2": 10}, "interband_ε2": {"0.5 eV": 3.3, "0.75 eV": 0.01, "1 eV": 0.0, "1.25 eV": 0.07, "1.5 eV": 2.0, "2 eV": 11, "3 eV": 4.5, "5 eV": 11}, "colour_CIELAB": {"L*": 70, "a*": -6, "b*": 11, "C*": 12}, "sunlight_absorbed_by_an_opaque_piece_percent": 66, "daylight_through_a_10_nm_film_percent": 33, "width_of_hyperbolic_range_eV": 0.25, "absorption_of_a_small_sphere_in_water_um2_per_um3": {"400 to 700 nm": 15, "700 to 1350 nm": 1.3}, "mean_interband_ε2_from_800_to_2500_nm": 0.5}, "structure": {"cell": {"a": 3.761, "c": 18.991}, "sites": [["Li", "1a", 0, 0, 0], ["Zr", "1b", 0, 0, 0.5], ["Zr", "2c", 0, 0, 0.1757], ["Se", "2d", "1/3", "2/3", 0.0865], ["Se", "2d", "1/3", "2/3", 0.4167], ["Se", "2d", "1/3", "2/3", 0.7424]], "relaxed_in": "r²SCAN+rVV10", "starting_structure": "a calculated one, made by putting other elements into a structure from the Materials Project or the Crystallography Open Database and relaxing it with the learned potential PET-OMat"}, "ground_state": {"method": "r²SCAN+rVV10", "program": "dft", "energy_above_hull_meV_per_atom": 10, "magnetic_order": "none"}, "notes_on_the_results": {"notes": ["The free electrons' plasma energy is 2.51 eV (3.1 across c and 0.4 along c). The plasmon is given for light polarised across c, where the crystal conducts best. With the transitions between bands, the lowest plasmon lies at 0.89 eV, where that polarisation's ε₁ rises through zero and ε₂, with the free electrons' part, is 1.3. By axis, the lowest plasmons are: 0.89 eV across c and none under 8 eV (a zero at 5.96 eV is too damped) along c.", "Up to 8 eV, the mean ε₂ of the transitions between bands has local peaks of 15 at 2.2 eV and 11 at 5.6 eV. For light polarised across c, the ε₂ of the transitions between bands first reaches 1 at 0.33 eV. It stays under 1 from the plasmon up to 1.42 eV, which is a clear window of 0.53 eV.", "At 633 nm, by axis, ε is 17 + 13i across c and 11 + 3.8i along c. Depending on the polarisation, it reflects 44% across c and 31% along c, a contrast of 13 points.", "Between 0.5 and 5 eV, a small sphere of it in water absorbs with its most prominent peak at 0.79 eV, where its cross-section for each volume is 30 μm² per μm³ and ε is −3.5 + 1.9i for the polarisation that absorbs most. The sphere's plasmon needs ε₁ near −3.5 and a small ε₂.", "From 0.59 eV to 0.84 eV the crystal is hyperbolic: ε₁ is negative for one polarisation and positive for another, and in both larger in size than ε₂. The loss matters least at 0.63 eV, where ε is −13 + 3.8i across c and 3.7 + 0.95i along c. Its lower end is set by the positive ε₁, and just beyond it ε is 2.3 + 2.6i along c. Its upper end is set by the negative ε₁, and just beyond it ε is −1.3 + 1.5i across c.", "The remaining notes are on the crystal's structure and ground state.", "The crystal's relaxation moved far from the starting structure."]}, "run_times": {"this_property": ["r²SCAN+rVV10 single point with independent-particle optics (10 atoms, 288 k-points, 150 bands, k·p interpolation between the k-points): 2.4 min on 4 vCPUs (Intel Xeon)."]}}